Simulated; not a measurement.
{"formula": "MgAs2O6", "space_group": "P-31m", "property": "relaxed structure and formation energy", "method": {"name": "r²SCAN", "program": "dft", "known_error": "On oxides and halides in our tests, it missed measured formation enthalpies by 0.07 eV per atom and volumes by 1% on average. Its competing phases and elements may have used any of our builds. Put on one zero, their energies agreed within 0.13 meV per atom in nine of ten, but about one magnetic run in fifty ended in another state."}, "notes": ["A learned potential took the relaxation's first steps, and DFT finished it. No distortion of lower symmetry was looked for, except any that an order of spins or orbitals brings, so the crystal may be unstable against one.", "The hull is built from a list of measured and predicted phases of these elements, in the same method. Most of those were relaxed by a learned potential and then loosely by DFT, which in a few left the potential's cell as it was.", "The formation energy is relative to hcp Mg, black As (not its usual form) and O₂ molecules.", "The gap in r²SCAN is typically 20 to 30% too narrow, by our tests."], "structure": {"cell": {"a": 4.772, "c": 4.546}, "sites": [["Mg", "1a", 0, 0, 0], ["As", "2d", "1/3", "2/3", 0.5], ["O", "6k", 0.3631, 0, 0.2774]], "relaxed_in": "r²SCAN", "before_relaxation": {"source": "a calculated one, made by putting other elements into a structure from the Materials Project or the Crystallography Open Database and relaxing it with the learned potential PET-OMat", "space_group": "P-31m", "cell": {"a": 4.846, "c": 4.614}, "sites": [["Mg", "1a", 0, 0, 0], ["As", "2d", "1/3", "2/3", 0.5], ["O", "6k", 0.363, 0, 0.2765]]}}, "values": {"formation_energy_eV_per_atom": -1.771, "energy_above_hull_meV_per_atom": 0, "cohesive_energy_eV_per_atom": 4.49, "band_gap_eV": 4.05, "gap_is_direct": false, "least_direct_gap_eV": 4.18, "density_g_per_cm3": 5.0, "volume_Å3_per_atom": 9.96, "magnetic_order": "none", "dimensions_of_bonding": 3, "is_polar": false, "nearest_neighbours_Å": {"As–O": 1.83, "Mg–O": 2.14}, "neighbours": {"Mg": "6 O at 2.14 Å [MgO₆ octahedron]", "As": "6 O at 1.83 Å [AsO₆ octahedron, angles 82 to 93°]", "O": "2 As at 1.83 Å (98° apart) and 1 Mg at 2.14 Å"}, "lowest_mixture_of_other_formulas": [{"formula": "Mg2As2O7", "space_group": "C2/m", "share_of_atoms": 0.611, "formation_energy_eV_per_atom": -2.047, "structure_is_from": "the Materials Project"}, {"formula": "As2O5", "space_group": "P2_12_12_1", "share_of_atoms": 0.389, "formation_energy_eV_per_atom": -1.209, "structure_is_from": "the Materials Project"}], "energy_above_that_mixture_meV_per_atom": -49}, "notes_on_the_results": {"notes": ["Through its 6 O, Mg shares corners with 12 As. Through its 6 O, As shares edges with 3 As, and corners with 6 Mg.", "Learned potentials relaxed some other structures of this formula and put them higher, and DFT didn't calculate them, so one may still be lower. The nearest are in space groups P6_3/mcm, C2/c and P4_2/mnm, and are estimated to lie about 40, 70 and 105 meV per atom higher.", "The relaxed crystal is itself among the listed phases, one built by analogy with a form of CaAs₂O₆.", "No moments survive from a start with parallel spins.", "The band gap is indirect, from a point near k = (0.3, 0, 0) to Γ. The least direct gap lies at Γ. Here k is in the reciprocal axes of the conventional cell."]}, "run_times": {"relaxation_and_ground_state": ["r²SCAN single point, 2 runs (9 atoms): 8 s (5×5×5 k-mesh, spin-polarised) and 12 s (8×8×8 k-mesh) on 4 vCPUs.", "r²SCAN relaxation (9 atoms, 5×5×5 k-mesh, 5 steps): 8 s on 4 vCPUs (AMD EPYC).", "r²SCAN single point with band energies, 2 runs (9 atoms, 5×5×5 k-mesh): 7 s (bands at 15 k-points) and 10 s (bands at 107 k-points) on 4 vCPUs (AMD EPYC).", "Together these used 3.0 vCPU-minutes."]}}